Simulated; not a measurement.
{"series": "A molecule breaks one of a surface atom's bonds (the etchant: HF; the proton's relay: none; the surface: Si₀.₅Ge₀.₅(100)-(2×1), with one H on each dimer atom; the site: 3; the bond: to *SiH (a dimer bond); the atom's bonds to the solid: 3)", "what_changes": "the atom's end groups", "about": "These values are gathered from the members' own records, and the series may have further members that aren't given here. A pair of members is compared in the methods that have both. The methods disagree on it if two put it in opposite orders, each by more than any stated margin, and it's otherwise too close to tell if one is within that margin. Signs are counted likewise. A percentage is null where the mean size is within the margin. Agreement between methods doesn't show that they're right.", "quantities": [{"quantity": "the barrier from the lowest earlier minimum on the surface to the saddle, in eV", "methods_and_checks": ["Plane-wave PAW DFT on slabs in the DFT code, with no zero-point terms. A learned potential proposed the structures, r²SCAN+rVV10 converged them, and any other method is a single point on those. Where 17 saddles from the same search were set against experiments, mostly for small molecules on silicon and metals, r²SCAN+rVV10's energy from the gas was off by 0.38 eV on average (70% of their mean size), and too low in 16. Against seven measured activation energies of eliminations from silanes, halodisilanes and germanes in the gas, r²SCAN+rVV10 with zero-point terms was off by 0.18 eV on average (8%), and missed our mark on the changes between like reactions (0.28 eV off, or about 100% of their mean size). On those molecules ωB97M-V (7%) and CCSD(T) (5%) met our marks. The highest step of one atom's removal didn't predict the measured activation energies of eight whole etches of Si and SiO₂, and missed our mark. Three of those, all by halogens or their atoms, had a stage for which no path to a stable product was found, and the other five were off by 0.8 eV on average (about 80%). RPBE has no dispersion term, so can put a state that dispersion binds, as it does a large adsorbed molecule, far too high. The methods' agreement is therefore also counted without it."], "members": [{"member": "F", "note": "Its own record lists a doubt.", "r²SCAN+rVV10": 1.64, "HSE06-D3(BJ)": 1.7, "rev-vdW-DF2": 1.53, "RPBE": 1.57, "ωB97M-V": 1.83}, {"member": "H", "note": "Its own record lists a doubt.", "r²SCAN+rVV10": 1.63, "HSE06-D3(BJ)": 1.66, "rev-vdW-DF2": 1.45, "RPBE": 1.5, "ωB97M-V": 1.82}], "agreement": {"margin": 0.03, "all methods but RPBE": {"on_each_member's_sign": {"agree": 2, "disagree": 0}, "on_each_pair's_order": {"agree": 0, "disagree": 0, "too_close_to_tell": 1}}, "all methods": {"on_each_member's_sign": {"agree": 2, "disagree": 0}, "on_each_pair's_order": {"agree": 0, "disagree": 0, "too_close_to_tell": 1}}, "HSE06-D3(BJ) against r²SCAN+rVV10": {"on_each_member's_sign": {"agree": 2, "disagree": 0}, "on_each_pair's_order": {"agree": 0, "disagree": 0, "too_close_to_tell": 1}, "mean_difference": 0.045, "mean_absolute_difference_as_percent_of_the_mean_size": 2.8, "mean_absolute_difference_in_changes_between_members_as_percent_of_their_mean_size": null}, "rev-vdW-DF2 against r²SCAN+rVV10": {"on_each_member's_sign": {"agree": 2, "disagree": 0}, "on_each_pair's_order": {"agree": 0, "disagree": 0, "too_close_to_tell": 1}, "mean_difference": -0.145, "mean_absolute_difference_as_percent_of_the_mean_size": 8.9, "mean_absolute_difference_in_changes_between_members_as_percent_of_their_mean_size": null}, "ωB97M-V against r²SCAN+rVV10": {"on_each_member's_sign": {"agree": 2, "disagree": 0}, "on_each_pair's_order": {"agree": 0, "disagree": 0, "too_close_to_tell": 1}, "mean_difference": 0.19, "mean_absolute_difference_as_percent_of_the_mean_size": 11.6, "mean_absolute_difference_in_changes_between_members_as_percent_of_their_mean_size": null}, "RPBE against r²SCAN+rVV10": {"on_each_member's_sign": {"agree": 2, "disagree": 0}, "on_each_pair's_order": {"agree": 0, "disagree": 0, "too_close_to_tell": 1}, "mean_difference": -0.1, "mean_absolute_difference_as_percent_of_the_mean_size": 6.1, "mean_absolute_difference_in_changes_between_members_as_percent_of_their_mean_size": null}}}, {"quantity": "the largest rise on the whole way from the reactants to the products, any desorption included, in eV", "methods_and_checks": ["Plane-wave PAW DFT on slabs in the DFT code, with no zero-point terms. A learned potential proposed the structures, r²SCAN+rVV10 converged them, and any other method is a single point on those. Where 17 saddles from the same search were set against experiments, mostly for small molecules on silicon and metals, r²SCAN+rVV10's energy from the gas was off by 0.38 eV on average (70% of their mean size), and too low in 16. Against seven measured activation energies of eliminations from silanes, halodisilanes and germanes in the gas, r²SCAN+rVV10 with zero-point terms was off by 0.18 eV on average (8%), and missed our mark on the changes between like reactions (0.28 eV off, or about 100% of their mean size). On those molecules ωB97M-V (7%) and CCSD(T) (5%) met our marks. The highest step of one atom's removal didn't predict the measured activation energies of eight whole etches of Si and SiO₂, and missed our mark. Three of those, all by halogens or their atoms, had a stage for which no path to a stable product was found, and the other five were off by 0.8 eV on average (about 80%). RPBE has no dispersion term, so can put a state that dispersion binds, as it does a large adsorbed molecule, far too high. The methods' agreement is therefore also counted without it."], "members": [{"member": "F", "note": "Its own record lists a doubt.", "r²SCAN+rVV10": 1.64, "HSE06-D3(BJ)": 1.7, "rev-vdW-DF2": 1.53, "RPBE": 1.57, "ωB97M-V": 1.83}, {"member": "H", "note": "Its own record lists a doubt.", "r²SCAN+rVV10": 1.63, "HSE06-D3(BJ)": 1.66, "rev-vdW-DF2": 1.45, "RPBE": 1.53, "ωB97M-V": 1.82}], "agreement": {"margin": 0.03, "all methods but RPBE": {"on_each_member's_sign": {"agree": 2, "disagree": 0}, "on_each_pair's_order": {"agree": 0, "disagree": 0, "too_close_to_tell": 1}}, "all methods": {"on_each_member's_sign": {"agree": 2, "disagree": 0}, "on_each_pair's_order": {"agree": 0, "disagree": 0, "too_close_to_tell": 1}}, "HSE06-D3(BJ) against r²SCAN+rVV10": {"on_each_member's_sign": {"agree": 2, "disagree": 0}, "on_each_pair's_order": {"agree": 0, "disagree": 0, "too_close_to_tell": 1}, "mean_difference": 0.045, "mean_absolute_difference_as_percent_of_the_mean_size": 2.8, "mean_absolute_difference_in_changes_between_members_as_percent_of_their_mean_size": null}, "rev-vdW-DF2 against r²SCAN+rVV10": {"on_each_member's_sign": {"agree": 2, "disagree": 0}, "on_each_pair's_order": {"agree": 0, "disagree": 0, "too_close_to_tell": 1}, "mean_difference": -0.145, "mean_absolute_difference_as_percent_of_the_mean_size": 8.9, "mean_absolute_difference_in_changes_between_members_as_percent_of_their_mean_size": null}, "ωB97M-V against r²SCAN+rVV10": {"on_each_member's_sign": {"agree": 2, "disagree": 0}, "on_each_pair's_order": {"agree": 0, "disagree": 0, "too_close_to_tell": 1}, "mean_difference": 0.19, "mean_absolute_difference_as_percent_of_the_mean_size": 11.6, "mean_absolute_difference_in_changes_between_members_as_percent_of_their_mean_size": null}, "RPBE against r²SCAN+rVV10": {"on_each_member's_sign": {"agree": 2, "disagree": 0}, "on_each_pair's_order": {"agree": 0, "disagree": 0, "too_close_to_tell": 1}, "mean_difference": -0.085, "mean_absolute_difference_as_percent_of_the_mean_size": 5.2, "mean_absolute_difference_in_changes_between_members_as_percent_of_their_mean_size": null}}}, {"quantity": "the saddle's energy from the gas, in eV", "methods_and_checks": ["Plane-wave PAW DFT on slabs in the DFT code, with no zero-point terms. A learned potential proposed the structures, r²SCAN+rVV10 converged them, and any other method is a single point on those. Where 17 saddles from the same search were set against experiments, mostly for small molecules on silicon and metals, r²SCAN+rVV10's energy from the gas was off by 0.38 eV on average (70% of their mean size), and too low in 16. Against seven measured activation energies of eliminations from silanes, halodisilanes and germanes in the gas, r²SCAN+rVV10 with zero-point terms was off by 0.18 eV on average (8%), and missed our mark on the changes between like reactions (0.28 eV off, or about 100% of their mean size). On those molecules ωB97M-V (7%) and CCSD(T) (5%) met our marks. The highest step of one atom's removal didn't predict the measured activation energies of eight whole etches of Si and SiO₂, and missed our mark. Three of those, all by halogens or their atoms, had a stage for which no path to a stable product was found, and the other five were off by 0.8 eV on average (about 80%). RPBE has no dispersion term, so can put a state that dispersion binds, as it does a large adsorbed molecule, far too high. The methods' agreement is therefore also counted without it."], "members": [{"member": "F", "note": "Its own record lists a doubt.", "r²SCAN+rVV10": 1.08, "HSE06-D3(BJ)": 1.22, "rev-vdW-DF2": 1.02, "RPBE": 1.37, "ωB97M-V": 1.28}, {"member": "H", "note": "Its own record lists a doubt.", "r²SCAN+rVV10": 1.39, "HSE06-D3(BJ)": 1.47, "rev-vdW-DF2": 1.26, "RPBE": 1.53, "ωB97M-V": 1.61}], "agreement": {"margin": 0.03, "all methods but RPBE": {"on_each_member's_sign": {"agree": 2, "disagree": 0}, "on_each_pair's_order": {"agree": 1, "disagree": 0}}, "all methods": {"on_each_member's_sign": {"agree": 2, "disagree": 0}, "on_each_pair's_order": {"agree": 1, "disagree": 0}}, "HSE06-D3(BJ) against r²SCAN+rVV10": {"on_each_member's_sign": {"agree": 2, "disagree": 0}, "on_each_pair's_order": {"agree": 1, "disagree": 0}, "mean_difference": 0.11, "mean_absolute_difference_as_percent_of_the_mean_size": 8.9, "mean_absolute_difference_in_changes_between_members_as_percent_of_their_mean_size": 19.4}, "rev-vdW-DF2 against r²SCAN+rVV10": {"on_each_member's_sign": {"agree": 2, "disagree": 0}, "on_each_pair's_order": {"agree": 1, "disagree": 0}, "mean_difference": -0.095, "mean_absolute_difference_as_percent_of_the_mean_size": 7.7, "mean_absolute_difference_in_changes_between_members_as_percent_of_their_mean_size": 22.6}, "ωB97M-V against r²SCAN+rVV10": {"on_each_member's_sign": {"agree": 2, "disagree": 0}, "on_each_pair's_order": {"agree": 1, "disagree": 0}, "mean_difference": 0.21, "mean_absolute_difference_as_percent_of_the_mean_size": 17.0, "mean_absolute_difference_in_changes_between_members_as_percent_of_their_mean_size": 6.5}, "RPBE against r²SCAN+rVV10": {"on_each_member's_sign": {"agree": 2, "disagree": 0}, "on_each_pair's_order": {"agree": 1, "disagree": 0}, "mean_difference": 0.215, "mean_absolute_difference_as_percent_of_the_mean_size": 17.4, "mean_absolute_difference_in_changes_between_members_as_percent_of_their_mean_size": 48.4}}}, {"quantity": "the adsorption energy, in eV", "methods_and_checks": ["Plane-wave PAW DFT on slabs in the DFT code, with no zero-point terms. A learned potential proposed the structures, r²SCAN+rVV10 converged them, and any other method is a single point on those. Where 17 saddles from the same search were set against experiments, mostly for small molecules on silicon and metals, r²SCAN+rVV10's energy from the gas was off by 0.38 eV on average (70% of their mean size), and too low in 16. Against seven measured activation energies of eliminations from silanes, halodisilanes and germanes in the gas, r²SCAN+rVV10 with zero-point terms was off by 0.18 eV on average (8%), and missed our mark on the changes between like reactions (0.28 eV off, or about 100% of their mean size). On those molecules ωB97M-V (7%) and CCSD(T) (5%) met our marks. The highest step of one atom's removal didn't predict the measured activation energies of eight whole etches of Si and SiO₂, and missed our mark. Three of those, all by halogens or their atoms, had a stage for which no path to a stable product was found, and the other five were off by 0.8 eV on average (about 80%). RPBE has no dispersion term, so can put a state that dispersion binds, as it does a large adsorbed molecule, far too high. The methods' agreement is therefore also counted without it."], "members": [{"member": "F", "note": "Its own record lists a doubt.", "r²SCAN+rVV10": -0.56, "HSE06-D3(BJ)": -0.49, "rev-vdW-DF2": -0.51, "RPBE": -0.2, "ωB97M-V": -0.55}, {"member": "H", "note": "Its own record lists a doubt.", "r²SCAN+rVV10": -0.24, "HSE06-D3(BJ)": -0.19, "rev-vdW-DF2": -0.2, "RPBE": 0.03, "ωB97M-V": -0.22}], "agreement": {"margin": 0.03, "all methods but RPBE": {"on_each_member's_sign": {"agree": 2, "disagree": 0}, "on_each_pair's_order": {"agree": 1, "disagree": 0}}, "all methods": {"on_each_member's_sign": {"agree": 1, "disagree": 0, "too_close_to_tell": 1}, "on_each_pair's_order": {"agree": 1, "disagree": 0}}, "HSE06-D3(BJ) against r²SCAN+rVV10": {"on_each_member's_sign": {"agree": 2, "disagree": 0}, "on_each_pair's_order": {"agree": 1, "disagree": 0}, "mean_difference": 0.06, "mean_absolute_difference_as_percent_of_the_mean_size": 15.0, "mean_absolute_difference_in_changes_between_members_as_percent_of_their_mean_size": 6.3}, "rev-vdW-DF2 against r²SCAN+rVV10": {"on_each_member's_sign": {"agree": 2, "disagree": 0}, "on_each_pair's_order": {"agree": 1, "disagree": 0}, "mean_difference": 0.045, "mean_absolute_difference_as_percent_of_the_mean_size": 11.3, "mean_absolute_difference_in_changes_between_members_as_percent_of_their_mean_size": 3.1}, "ωB97M-V against r²SCAN+rVV10": {"on_each_member's_sign": {"agree": 2, "disagree": 0}, "on_each_pair's_order": {"agree": 1, "disagree": 0}, "mean_difference": 0.015, "mean_absolute_difference_as_percent_of_the_mean_size": 3.8, "mean_absolute_difference_in_changes_between_members_as_percent_of_their_mean_size": 3.1}, "RPBE against r²SCAN+rVV10": {"on_each_member's_sign": {"agree": 1, "disagree": 0, "too_close_to_tell": 1}, "on_each_pair's_order": {"agree": 1, "disagree": 0}, "mean_difference": 0.315, "mean_absolute_difference_as_percent_of_the_mean_size": 78.8, "mean_absolute_difference_in_changes_between_members_as_percent_of_their_mean_size": 28.1}}}, {"quantity": "the reaction energy, in eV", "methods_and_checks": ["Plane-wave PAW DFT on slabs in the DFT code, with no zero-point terms. A learned potential proposed the structures, r²SCAN+rVV10 converged them, and any other method is a single point on those. Where 17 saddles from the same search were set against experiments, mostly for small molecules on silicon and metals, r²SCAN+rVV10's energy from the gas was off by 0.38 eV on average (70% of their mean size), and too low in 16. Against seven measured activation energies of eliminations from silanes, halodisilanes and germanes in the gas, r²SCAN+rVV10 with zero-point terms was off by 0.18 eV on average (8%), and missed our mark on the changes between like reactions (0.28 eV off, or about 100% of their mean size). On those molecules ωB97M-V (7%) and CCSD(T) (5%) met our marks. The highest step of one atom's removal didn't predict the measured activation energies of eight whole etches of Si and SiO₂, and missed our mark. Three of those, all by halogens or their atoms, had a stage for which no path to a stable product was found, and the other five were off by 0.8 eV on average (about 80%). RPBE has no dispersion term, so can put a state that dispersion binds, as it does a large adsorbed molecule, far too high. The methods' agreement is therefore also counted without it."], "members": [{"member": "F", "note": "Its own record lists a doubt.", "r²SCAN+rVV10": -0.77, "HSE06-D3(BJ)": -0.57, "rev-vdW-DF2": -0.64, "RPBE": -0.23, "ωB97M-V": -0.8}, {"member": "H", "note": "Its own record lists a doubt. It's to the lowest product found. The path's own is -0.43 eV in r²SCAN+rVV10. ", "r²SCAN+rVV10": -0.54, "HSE06-D3(BJ)": -0.36, "rev-vdW-DF2": -0.45, "RPBE": -0.07, "ωB97M-V": -0.57}], "agreement": {"margin": 0.03, "all methods but RPBE": {"on_each_member's_sign": {"agree": 2, "disagree": 0}, "on_each_pair's_order": {"agree": 1, "disagree": 0}}, "all methods": {"on_each_member's_sign": {"agree": 2, "disagree": 0}, "on_each_pair's_order": {"agree": 1, "disagree": 0}}, "HSE06-D3(BJ) against r²SCAN+rVV10": {"on_each_member's_sign": {"agree": 2, "disagree": 0}, "on_each_pair's_order": {"agree": 1, "disagree": 0}, "mean_difference": 0.19, "mean_absolute_difference_as_percent_of_the_mean_size": 29.0, "mean_absolute_difference_in_changes_between_members_as_percent_of_their_mean_size": 8.7}, "rev-vdW-DF2 against r²SCAN+rVV10": {"on_each_member's_sign": {"agree": 2, "disagree": 0}, "on_each_pair's_order": {"agree": 1, "disagree": 0}, "mean_difference": 0.11, "mean_absolute_difference_as_percent_of_the_mean_size": 16.8, "mean_absolute_difference_in_changes_between_members_as_percent_of_their_mean_size": 17.4}, "ωB97M-V against r²SCAN+rVV10": {"on_each_member's_sign": {"agree": 2, "disagree": 0}, "on_each_pair's_order": {"agree": 1, "disagree": 0}, "mean_difference": -0.03, "mean_absolute_difference_as_percent_of_the_mean_size": 4.6, "mean_absolute_difference_in_changes_between_members_as_percent_of_their_mean_size": 0.0}, "RPBE against r²SCAN+rVV10": {"on_each_member's_sign": {"agree": 2, "disagree": 0}, "on_each_pair's_order": {"agree": 1, "disagree": 0}, "mean_difference": 0.505, "mean_absolute_difference_as_percent_of_the_mean_size": 77.1, "mean_absolute_difference_in_changes_between_members_as_percent_of_their_mean_size": 30.4}}}]}